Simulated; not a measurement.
{"formula": "Y4Mg3Fe2", "space_group": "P2/m", "property": "Bader charges", "method": {"name": "r²SCAN, with Bader's analysis of the density", "program": "our DFT code", "known_error": "In our tests on over 100 crystals, our DFT code's and VASP's mean charges of an element differed by 0.01 e in the median, and by about 0.3 e at most, in perchlorates, where our DFT code's match a calculation with all the electrons."}, "notes": ["Sites are numbered by element in the order of the structure's list, and are given only where an element's atoms differ by 0.05 e or more.", "A Bader charge is not an oxidation state: in a salt it's usually smaller, and in an alloy it also counts how the atoms share the space.", "Our own script averages the atoms' charges, and gives any maximum of the density on a bond between two like atoms of a non-metal or metalloid to those atoms.", "Electrons between the atoms, as in an electride, count as an atom's unless the density has a maximum there.", "The remaining notes are on the crystal's structure and ground state.", "r²SCAN puts the magnetic metals Cr, Fe and Co too low in energy beside many of their compounds, so one that has been made can seem unstable, most of all where that element is among its competing phases.", "r²SCAN can give a metal moments that are too large, or that the real one lacks, and can choose the wrong order."], "values": {"mean_charges_e": {"Y": 1.17, "Mg": -0.11, "Fe": -2.18}, "charges_of_unlike_sites_e": {"Y1": 0.99, "Y2": 1.36, "Mg1": 0.16, "Mg2": -0.24}, "mean_basin_volumes_Å3": {"Y": 21.3, "Mg": 25.2, "Fe": 31.1}}, "structure": {"cell": {"a": 7.581, "b": 3.79, "c": 8.232, "beta": 109.67}, "sites": [["Y", "2m", 0.0926, 0, 0.7248], ["Y", "2m", 0.3912, 0, 0.1859], ["Mg", "1b", 0, 0.5, 0], ["Mg", "2n", 0.2911, 0.5, 0.5037], ["Fe", "2n", 0.3602, 0.5, 0.9016]], "relaxed_in": "r²SCAN", "starting_structure": "a calculated one from the Open Quantum Materials Database"}, "ground_state": {"method": "r²SCAN", "program": "our DFT code", "energy_above_hull_meV_per_atom": 77, "magnetic_order": "ferromagnetic"}, "run_times": {"this_property": ["Our DFT code, r²SCAN single point with Bader charges (9 atoms, 420 k-points, spin-polarised): 45 s on 16 vCPUs (AMD EPYC)."]}}